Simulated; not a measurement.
{"fragment": "Ta(CH3)3Cl2", "formula": "TaC3H9Cl2", "covered_by": "C2H5*, 7 in the cell, or 5.0 a nm²", "face": "Al₃Ta(110)", "about": "Part of a network of reactions for the thermal atomic layer deposition of Al3Ta on itself. The slab was cut from the crystal at rev-vdW-DF2's lattice (a = 3.846, c = 8.550 Å), and is 8.1 Å thick, with its lowest 57% of atoms held and Al outermost. In rev-vdW-DF2 it had the lowest surface energy of 23 endings of 9 low-index faces that aren't polar, each in its smallest cell, at chemical potentials midway between those of the film's equilibria with its two neighbouring solids. In rev-vdW-DF2's tests of this slab with Cl, CO and an adatom, a finer k-mesh than the energies' moved an energy of adsorption by up to 0.01 eV (0.7%), a wider cell (where the site was the same) by 0.01 eV (0.6%), and more held layers by 0.04 eV (2.3%), where the percentages are of those energies' mean size.", "method": "Plane-wave PAW DFT in our DFT code. rev-vdW-DF2 made the structures and vibrations, from starts that learned potentials proposed, and r²SCAN+rVV10, optB88-vdW and RPBE are single points on those structures. optB88-vdW is close kin to rev-vdW-DF2, so their agreement shows little. RPBE has no dispersion, so it binds large fragments too weakly, to the slab and to each other. A star marks what is adsorbed. Energies are electronic, with no zero-point energy unless they say so. PET-MAD ran with D3 dispersion. The slab is Al66Ta18, with its lowest 48 atoms held, in a cell of 1.40 nm² by 30 Å, with a dipole correction. Its k-mesh is 2×2 shifted for structures and 3×3 for energies, which are extrapolated from a Gaussian smearing of 0.2 eV. Each energy had a search for lower electronic states. rev-vdW-DF2's also tested for a magnet, and the other methods have spin only where it found one. In a bond or a structure the slab's atoms are marked (s) and the layer's (l), and z is from the slab's highest atom under the layer alone. Atoms count as bonded within 1.22 times the sum of their covalent radii plus 0.1 Å, and hollows of different stacking aren't told apart. Wavenumbers are with the slab held still, so by the reduced mass the stretch of a bond to one of its atoms is too low, by up to about half where that atom is much the lighter. The layer is held still too, so the stretch of a heavy atom's bond to one of its light atoms can be several times too low. The layer's copies are spectators, and whatever the equation names is added to them. Every structure has that same count, which stay whole on the slab but are arranged anew, and its energy is taken against the layer alone, as its own search arranged it, which needn't be the lowest way. What is added can squeeze the spectators into the rest of a small cell, which can cost more than on a wide face at this coverage. Only a metal atom that is added, bare or in a complex, may bond to spectators, and not if one of its ligands is their like. Any other bond to one counts as another species, and so as another step. Whether such a layer would form, or last at a process's temperature, isn't tested here.", "the_layer_alone_in_rev-vdW-DF2": {"copies_by_their_bonds": {"C to 1 Al": 7}}, "known_errors": ["Against 9 binding energies of H, O and small molecules on Ru, Rh and Ir, derived from measurements, the mean absolute error was 0.33 eV (29% of the mean size) in rev-vdW-DF2, 0.49 (43%) in r²SCAN+rVV10, 0.33 (29%) in optB88-vdW and 0.29 (25%) in RPBE. In rev-vdW-DF2, all of them were too strong. RPBE's error is mostly that of NH₃ and two alkanes, which it binds too weakly or not at all. In rev-vdW-DF2, 7 differences between them of over 0.2 eV (0.61 on average) were 25% off, and 100% had the right sign. So rev-vdW-DF2 missed our pass mark (0.2 eV and 25%, with differences under 50% off and 85% right in sign). Trends between faces are barely tested. No measured case had a halogen, a precursor or a large ligand, or was on Mo or a compound.", "In all 26 whole reactions that were checked against tabulated enthalpies (of metal halides, carbonyls and RuO₄), all four methods put the way from the gaseous precursor to the film too far uphill, by a mean 1.6 to 1.9 eV a molecule (47% to 57% of the mean size). Their spread doesn't show this error, and how it's shared among the steps is unknown.", "That check is of clean faces. Among spectators only two values were checked, water's binding among O on Ru and CO's barrier to burning among O on Rh (with 0.44 of a layer, against the measured 0.5), and the mean absolute error was 0.18 eV (20% of the mean size) in rev-vdW-DF2, 0.33 (37%) in r²SCAN+rVV10, 0.18 (21%) in optB88-vdW and 0.27 (30%) in RPBE. These are too few for a pass.", "A lower arrangement may exist. A fragment that is no step's reactant has seldom had such a start.", "Of 161 random states and tops on covered faces, a search twice as long from another seed found one lower by over 0.1 eV for 29 (18%), by 1.12 eV at most, and only a higher one for 25. It found one for 1 of the 2 that had none.", "In 14 random cases with no spin in the narrower cells, VASP's r²SCAN+rVV10 gave the saddles' heights over their two ends within 0.008 eV of this program's on average (1.0% of their mean size), and 0.04 eV at worst."], "search": "The learned potential PET-MAD relaxed 56 starts, and then 32 changes to the lowest. The starts brought the free molecule down onto the layer or into a hole in it, or took its poses from the clean face, so a lower form may lie behind a barrier. Some were set aside, as one of the slab's atoms left its site (1 start). Another learned potential relaxed the lowest again. DFT relaxed 4 of the proposed structures.", "reaction": "Ta(CH3)3Cl2(g) → Ta(CH3)3Cl2*", "its_energy_eV": {"covered": {"rev-vdW-DF2": -0.43, "r²SCAN+rVV10": -0.47, "optB88-vdW": -0.6, "RPBE": 0.26, "range": "0.86 eV, 195% of their mean size (0.17 eV without RPBE)", "signs": "differ, but only by RPBE's"}, "clean": {"rev-vdW-DF2": -0.57, "r²SCAN+rVV10": -0.56, "optB88-vdW": -0.66, "RPBE": 0.19}}, "rise_from_the_clean_face_eV": {"rev-vdW-DF2": 0.14, "r²SCAN+rVV10": 0.09, "optB88-vdW": 0.06, "RPBE": 0.07, "range": "0.08 eV, of values near zero (0.08 eV without RPBE)", "signs": "agree"}, "in_rev-vdW-DF2": {"bonded": "it lies clear of the slab", "bonded_on_the_clean_face": "Cl to 1 Al", "bonds_to_the_slab_Å": "none, and the nearest contact is 4.59 Å", "own_bonds_Å": {"Ta1–C2": 2.15, "Ta1–C6": 2.15, "Ta1–C10": 2.15, "Ta1–Cl14": 2.33, "Ta1–Cl15": 2.32}, "bader_charge_e": -0.0, "bader_charges_e": {"Ta1": 2.27, "C2": -0.45, "C6": -0.44, "C10": -0.44, "Cl14": -0.56, "Cl15": -0.56}, "work_function_eV": {"the_layer_alone": 4.51, "with_it": 4.52}, "wavenumbers_cm-1": "14 22 24 30 33 57 70 83 94 117 120 173 177 196 227 232 332 344 475 501 516 523 631 636 639 653 655 1157 1160 1171 1364 1368 1373 1373 1378 1382 2911 2919 2928 2990 2992 2997 3026 3027 3036", "to_the_nearest_spectators_Å": ["H12–H(l) 2.13", "H3–H(l) 2.22", "H12–H(l) 2.50"], "structure_Å": "Ta1 0.00 0.00 6.18; C2 -0.69 -1.86 5.36; H3 -1.01 -1.73 4.31; H4 -1.58 -2.17 5.95; H5 0.06 -2.66 5.41; C6 -0.68 0.58 8.13; H7 -0.76 1.68 8.17; H8 0.00 0.25 8.93; H9 -1.68 0.16 8.31; C10 1.17 1.39 5.03; H11 2.25 1.18 5.06; H12 0.83 1.38 3.98; H13 1.00 2.41 5.43; Cl14 -1.91 1.01 5.30; Cl15 1.90 -1.00 7.05; H(l) 0.06 2.06 2.12; H(l) -1.76 -1.78 2.22; H(l) 1.91 2.91 2.31"}, "notes": ["Ta(CH3)3Cl2* is bound differently on the clean face (Cl to 1 Al), so the two faces' values are of unlike states."], "run_times": ["a search for a fragment's layers with the learned potential PET-MAD (210 atoms): 9,324 s on 16 vCPUs (AMD EPYC).", "anneals by molecular dynamics, and relaxations with a learned potential, and not DFT (133 atoms): 137 s on one shared H100.", "relaxations with a learned potential, and not DFT, 2 runs (133 to 148 atoms): 1 to 3 s each on one shared H100.", "rev-vdW-DF2 relaxation of a slab in our DFT code, 8 runs (133 to 148 atoms): 172 to 1,220 s each on 16 vCPUs (AMD EPYC, Intel Xeon).", "rev-vdW-DF2 single point on a slab in our DFT code, with a search for lower electronic states, 4 runs (133 to 148 atoms): 73 to 990 s each on 16 vCPUs (AMD EPYC, Intel Xeon).", "a search for a fragment's poses with the learned potential PET-MAD (99 atoms): 643 s on 16 vCPUs (AMD EPYC).", "a search for a fragment's poses among spectators with the learned potential PET-MAD (148 atoms): 1,528 s on 16 vCPUs (Intel Xeon).", "r²SCAN+rVV10 single point on a slab in our DFT code, with a search for lower electronic states, 2 runs (133 to 148 atoms): 326 to 376 s each on 16 vCPUs (Intel Xeon).", "optB88-vdW single point on a slab in our DFT code, with a search for lower electronic states, 2 runs (133 to 148 atoms): 72 to 248 s each on 16 vCPUs (AMD EPYC, Intel Xeon).", "RPBE single point on a slab in our DFT code, with a search for lower electronic states, 2 runs (133 to 148 atoms): 68 to 69 s each on 16 vCPUs (Intel Xeon).", "rev-vdW-DF2 force constants of an adsorbate by finite differences in our DFT code, 3 runs (148 atoms): 508 to 1,021 s each on 16 vCPUs (AMD EPYC, Intel Xeon)."]}